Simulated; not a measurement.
{"formula": "SnS2", "space_group": "P-3m1", "property": "refractive index and optical absorption", "method": {"name": "r²SCAN+rVV10 by independent particles, moved to HSE06's gap, without excitons, local fields, phonons or spin–orbit coupling", "program": "dft", "known_error": "In our tests on 54 crystals with direct gaps over 1.2 eV, it missed the refractive index measured below the gap by 3% on average, while Abbe numbers were about a quarter too high, and absorption near the edge was often only half the measured."}, "notes": ["Local fields would lower the index and the absorption most for light polarised perpendicular to its layers. In our tests on four layered semiconductors, that index less the one within the layers was 0.2 to 0.6 too high, so a large birefringence may be half the real one, and a small one many times too small or of the wrong sign.", "The onsets share the error of HSE06's gap. In our tests on 150 semiconductors to which it gave 1 to 4 eV, HSE06 missed the measured gap by 0.3 eV on average, and was up to about 1 eV too narrow in ionic ones.", "Coordinates of k are in the reciprocal axes of the conventional cell.", "The remaining notes are on the crystal's structure and ground state.", "The gap in r²SCAN+rVV10 is typically 20 to 30% too narrow, by our tests."], "caution": "Some of these results are doubtful; see the notes after them.", "structure": {"cell": {"a": 3.661, "c": 5.965}, "sites": [["Sn", "1a", 0, 0, 0], ["S", "2d", "1/3", "2/3", 0.2455]], "relaxed_in": "r²SCAN+rVV10", "starting_structure": "a measured one from the Crystallography Open Database"}, "values": {"refractive_index_at_long_wavelengths": 2.64, "electronic_permittivity": 6.98, "refractive_index_at_589_nm": 2.84, "refractive_index_at_589_nm_by_polarisation": {"across c": 2.87, "along c": 2.77}, "birefringence_at_long_wavelengths": 0.122, "birefringence_at_589_nm": 0.105, "abbe_number": null, "onset_of_direct_absorption_at_1_per_μm_eV": 2.77, "onset_above_band_gap_eV": 0.45, "onset_of_direct_absorption_at_10_per_μm_eV": 3.05, "direct_absorption_at_589_nm_per_μm": 0, "efficiency_of_an_ideal_solar_cell_0.5_μm_thick_by_direct_absorption_percent": 6.2}, "measured": ["Measured: electronic permittivity 7.6 (in the basal plane, infrared reflectivity).", "Measured: electronic permittivity 5.7 (along c, infrared reflectivity).", "Measured: refractive index 2.16 (along c).", "Measured: refractive index 2.72 (CdI2 type, single crystal, at 2100 nm, in the basal plane, 300 K, reflectivity).", "Measured: refractive index 2.85 (in the basal plane).", "Measured: size of the birefringence 0.69 (CdI2 type, single crystal, at 690 nm)."], "ground_state": {"method": "r²SCAN+rVV10", "program": "dft", "energy_above_hull_meV_per_atom": 0, "magnetic_order": "none"}, "notes_on_the_results": {"notes": ["Every transition is moved up by 0.54 eV, which makes the least direct gap 2.74 eV, as in HSE06. The band gap in HSE06 is 2.32 eV, and without phonons nothing is absorbed between the two.", "The transition across r²SCAN+rVV10's least direct gap, at a point near k = (0, 0.46, 0.24), is weak: its Kane energy 2|p|²/m is 0.19 eV, as a mean over polarisations (0.29 across c and 0.00 along c). The first transition at that point whose mean Kane energy is 1 eV or more lies 2.09 eV higher.", "The polarisations' onsets lie close together: their spread, from where one reaches 1 per μm to where all do, is 0.04 eV.", "Up to 10 eV, the mean ε₂, smoothed, has peaks of 4.1 at 3.8 eV, 11 at 5.2 eV and 14 at 6.5 eV.", "The mean index rises by 0.2012 from 656 to 486 nm, for an Abbe number of 9.1, which doesn't count, since the crystal absorbs at or near those wavelengths.", "Sunlight (AM1.5G) offers 8.7 mA/cm² above the band gap of 2.32 eV, of which a film 500 nm thick on a mirror, with no reflection at its front, absorbs 3.4. With only the radiative loss of a perfect absorber with that gap, a film's efficiency would be 6.2%. That counts only direct absorption. With so indirect a gap a real film also absorbs with a phonon's help, as silicon does, and could be far more efficient."]}, "run_times": {"this_property": ["HSE06 single point with band energies (3 atoms, 196 k-points, bands at 3 k-points): 15 s on 16 vCPUs (AMD EPYC).", "r²SCAN+rVV10 single point with independent-particle optics, 2 runs (3 atoms, 288 k-points): 4 s (1 k-point for the optics, 6 empty bands) and 11 s (14 empty bands) on 4 vCPUs (Intel Xeon).", "Together these used 5.0 vCPU-minutes."]}}